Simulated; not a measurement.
{"formula": "Bi3Al5O12", "space_group": "Ia-3d", "property": "point defect", "of": {"defect": "Cl on O's site"}, "method": {"name": "r²SCAN supercell at one k-point, searched from several starting structures in PBEsol, corrected for its size, and set against HSE06's band edges", "program": "VASP 6.6.1, with our DFT code for the band edges and the permittivity, and pydefect 0.10.1 for the correction"}, "notes": ["Only the nearest neighbours are listed, so longer bonds may be left out. In such a compound of Bi, HSE06's gap may be too wide as well as too narrow, and the levels' depths err with it. The edges' error also passes into the formation energies of charged states, and of those with a shallow or localised carrier.", "The remaining notes are on the crystal's structure and ground state.", "With spin–orbit coupling a gap in r²SCAN is usually too narrow, so it needn't be nearer the real one than the gap without."], "caution": "Some of these results are doubtful; see the notes after them.", "structure": {"cell": {"a": 12.269}, "sites": [["Bi", "24c", 0.125, 0, 0.25], ["Al", "16a", 0, 0, 0], ["Al", "24d", 0.375, 0, 0.25], ["O", "96h", 0.0343, 0.0464, 0.6468]], "relaxed_in": "r²SCAN", "starting_structure": "a calculated one from the Alexandria database"}, "values": {"host_band_gap_eV": 4.36, "stable_charges": null, "transition_levels": [{"charges": "+1/0", "above_valence_band_eV": null, "below_conduction_band_eV": null}, {"charges": "0/-1", "above_valence_band_eV": null, "below_conduction_band_eV": null}], "formation_energy_with_fermi_level_at_valence_band_top_eV": {"+1": 1.42, "0": null, "-1": 8.56}, "formation_energy_with_fermi_level_in_mid_gap_eV": 3.6, "growth_for_these_energies": {"favours_the_defect": "most", "chemical_potentials_from_elements_at_0_K_eV": {"Cl": -2.27, "O": -2.14}, "in_equilibrium_with": ["the phases into which the crystal would decompose, in its place", "elemental Bi", "solid Bi₂O₃ from the Materials Project", "solid Bi₂₄O₃₁Cl₁₀ from the Materials Project"]}, "unpaired_electrons": {"+1": 0, "0": 1, "-1": 0}}, "ground_state": {"method": "r²SCAN", "program": "our DFT code", "energy_above_hull_meV_per_atom": 59, "magnetic_order": "none"}, "notes_on_the_results": {"notes": ["Charges from +1 to −3 were calculated, in a supercell of 80 atoms whose images lie 10.6 Å apart. There, at one mean-value k-point, away from Γ, VASP relaxed 19 defect structures with PBEsol, and then, with r²SCAN, the best at each charge that the defect held. A relaxation stops, often at its first step in the second functional, once it is predicted to gain under 4 meV more in the first or 8 meV in the second, and that gain is counted. One that runs out of steps may have up to 50 meV left. The size correction (after Kumagai and Oba) uses a static permittivity of 35.", "Aligned by the mean electrostatic potential, HSE06's valence-band top lies 0.57 eV below r²SCAN's, and its conduction-band bottom 0.14 eV above r²SCAN's, whose gap is 3.65 eV with the supercell's settings. These values leave out spin–orbit coupling, which narrows the ground state's gap by 0.53 eV. Unless it is said below, a deep level stays put while those edges move, so its depth changes by that edge's shift.", "At a charge of +1, it has 2 Al at 2.16 to 2.34 Å and 2 Bi at 2.77 Å, where O had 2 Al at 1.78 to 1.93 Å and 2 Bi at 2.40 to 2.55 Å, and lies 0.3 Å off the site. At a charge of −1, it has 2 Al at 2.16 to 2.33 Å and 2 Bi at 2.78 to 2.86 Å, where O had 2 Al at 1.78 to 1.93 Å and 2 Bi at 2.40 to 2.55 Å, and lies 0.3 Å off the site. At a charge of −3, it has 2 Al at 2.17 to 2.35 Å and 1 Bi at 2.82 Å, where O had 2 Al at 1.78 to 1.93 Å and 1 Bi at 2.40 Å, and lies 0.4 Å off the site, and one Bi atom has moved 0.8 Å away from the defect's site. At a charge of 0 the defect has the localised electron. 33% of its orbital is on one Bi, with 24% in all on two more Bi nearby. The first Bi's 6 bonds to O, of 2.28 to 2.58 Å, change by between −0.03 and +0.27 Å, and its bond to Cl, of 2.78 Å, lengthens by 0.05 Å. The Bi moves 0.29 Å relative to those neighbours.", "These energies put the crystal 59 meV per atom above its competing phases of other formulas, so it is taken as level with them, which narrows the chemical potentials' range or fixes them.", "The following capture's numbers are only for information, and aren't settled, since the energy of one of its two charges isn't. At a charge of 0 the defect can capture a hole from the valence-band top, which frees 3.51 eV. The atoms then move, by 4.9 amu^½ Å in mass-weighted distance, and give 1.24 eV to phonons, so the emission peaks at 2.27 eV. Of that relaxation, 0.33 eV is the correction for the cell's size, mostly for the ions' polarisation beyond it. The motion and its forces are only those within the cell. By the forces that set off that motion, the phonons' mean energy is 44 meV, and so the Huang–Rhys factor is 28. That makes the band 0.55 eV wide at half its height in the cold, and 0.66 eV at 300 K. The two states' parabolas cross 1.0 eV up, which is the classical barrier to capture without light. Any error in HSE06's gap passes into these energies.", "At a charge of 0 the electron is loosely trapped. In our tests such ones came out up to 1.1 eV deeper than in HSE06, so that charge's energy and levels aren't settled. At a charge of −3, but for the move of the conduction-band bottom to HSE06's, electrons are bound hardly more deeply than in the perfect crystal, if at all, and may lie on the host. So that charge isn't counted. Whether a charge more negative than −1 is stable isn't known, since that turns on an energy that this method can't give.", "These numbers aren't settled, and are only for information. The charges that came out stable are +1, 0, −1 and −3. With the Fermi level at the valence-band top, the formation energy came out at 4.93 eV at a charge of 0, 12.39 eV at −2 and 15.96 eV at −3. A localised carrier's energy is from an orbital of the distorted cell without it, and moves with its band edge from r²SCAN to HSE06. Counted from the valence-band top, the runs put the level (+1/0) at 3.51 eV, the level (0/−1) at 3.63 eV and the level (−1/−3) at 3.70 eV.", "Cl₂ and O₂ are taken as no richer than at 1000 K and 1 bar, and all else is at 0 K. No growth is in equilibrium with so unstable a crystal. Its own atoms' chemical potentials are on average 0.06 eV higher than those that are used, and one element's may be many times that, which would shift the formation energies, but not the levels.", "The remaining notes are on the crystal's structure and ground state.", "The ground state's band edges weren't searched for again with spin–orbit coupling, so its gap with that may be too wide.", "Without spin–orbit coupling, a wide gap in r²SCAN of an oxide of Bi is typically within about 10% of the measured edge of absorption."], "on_the_method": {"known_error": "Twenty donors' levels were 0.15 eV from measured ones on average, but the seven deeper than 0.1 eV were 0.4 off and the worst 1.4; formation energies were 0.5 eV off for Schottky and Frenkel pairs, nearly all in halides, and a like calculation of neutral oxygen vacancies was 0.8 eV off."}}, "run_times": {"this_property": ["Our DFT code, r²SCAN single point (80 atoms, 3×3×3 k-mesh): 10 s on 16 vCPUs (AMD EPYC).", "Our DFT code, HSE06 single point (80 atoms, 2×2×2 k-mesh): 2.2 min on 32 vCPUs (AMD EPYC).", "Our DFT code, r²SCAN single point with band energies (80 atoms, 3×3×3 k-mesh, bands at 4 k-points): 12 s on 16 vCPUs (AMD EPYC).", "Our DFT code, r²SCAN DFPT Γ-point phonons, permittivity and Born charges with their ground state (80 atoms, 3×3×3 k-mesh, further k-points of its own for the field's response): 4.6 min on 16 vCPUs (AMD EPYC).", "pydefect, finite-size charge corrections, 27 runs: 2 to 3 s each on 4 vCPUs, summing to 56 s.", "Its runs, timed or not, include those on the perfect crystal, and any on an element, but not those behind its hull of competing phases."]}}